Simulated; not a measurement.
{"formula": "Sc3As2Se", "space_group": "Immm", "property": "electric field gradients and quadrupole couplings", "method": {"name": "r²SCAN", "program": "dft", "known_error": "In our tests on 74 crystals, 83 quadrupole couplings of various elements lay typically 10% from the measured ones, and within 25% four times in five, though small ones can be far off."}, "notes": ["The gradients are for atoms at rest. Vzz is the tensor's principal value of largest size. A coupling is the size of eQVzz/h, for the isotope's tabulated quadrupole moment Q (Stone, IAEA, INDC(NDS)-0833, 2021). A site's number counts its element's sites in the structure's order."], "caution": "Some of these results are doubtful; see the notes after them.", "values": {"sites": {"Sc1": {"Vzz_1e21_V_per_m2": 2.39, "asymmetry": 0.06, "isotope": "45Sc", "quadrupole_coupling_size_MHz": 12.7, "highest_NQR_line_MHz": 2.73}, "Sc2": {"Vzz_1e21_V_per_m2": -1.1, "asymmetry": 0.27, "isotope": "45Sc", "quadrupole_coupling_size_MHz": 5.87, "highest_NQR_line_MHz": 1.25}, "As": {"Vzz_1e21_V_per_m2": 0.96, "asymmetry": 0.39, "Vzz_axis": "along b (towards a neighbouring Sc)", "isotope": "75As", "quadrupole_coupling_size_MHz": 7.21, "highest_NQR_line_MHz": 3.7}, "Se": {"Vzz_1e21_V_per_m2": -1.45, "asymmetry": 0.1}}}, "structure": {"cell": {"a": 3.864, "b": 5.468, "c": 11.618}, "sites": [["Sc", "2a", 0, 0, 0], ["Sc", "4i", 0, 0, 0.3261], ["As", "4j", 0.5, 0, 0.165], ["Se", "2d", 0.5, 0, 0.5]], "relaxed_in": "r²SCAN", "starting_structure": "a calculated one from the Open Quantum Materials Database"}, "ground_state": {"method": "r²SCAN", "program": "dft", "energy_above_hull_meV_per_atom": 0, "magnetic_order": "none"}, "notes_on_the_results": {"notes": ["By Löwdin's projections, As's p orbital along the axis of Vzz holds 1.40 electrons, and the two across it 1.40 each on average. These counts move charge from anions to cations, so they compare only between sites with like neighbours, and to about 0.03 electron. In our tests an imbalance of under 0.2 electron followed the gradient poorly.", "At Sc1, Sc2 and Se, a coarser mesh of k-points may change the gradient by up to a quarter, or by 0.04 × 10²¹ V/m² where it is small."]}, "run_times": {"this_property": ["r²SCAN single point with electric field gradients (6 atoms, 3,087 k-points): 15 s on 16 vCPUs (AMD EPYC).", "r²SCAN single point with electric field gradients (6 atoms, 1,536 k-points): 21 s on 4 vCPUs (AMD EPYC).", "r²SCAN single point (6 atoms, 960 k-points): 20 s on 4 vCPUs (AMD EPYC).", "Together these used 6.7 vCPU-minutes."]}}